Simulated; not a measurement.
{"material": "amorphous Si₃₉Hf₃₆Al₂₅ oxide", "nominal_atomic_percent": {"Al": 8.7, "Hf": 12.52, "O": 65.22, "Si": 13.57}, "how_its_cells_were_made": "The learned potential PET-MAD-S 1.6 cooled 6 melts of about 101 atoms (starting temperature 4000 to 4500 K) at 88 to 98 K/ps, with its pressure corrected to DFT's, to 45% of their starting temperature, and then to 300 K in a few ps. VASP, in r²SCAN+rVV10 without spin, then relaxed each glass's atoms and volume at 0 K. Springs kept the hot anions from pairing. So fast a quench leaves more disorder than a real glass has, and the composition may really crystallise or unmix.", "cell": "Number 4 of 6. One cell's values scatter about the glass's.", "atoms_in_the_cell": {"Al": 8, "Hf": 12, "O": 64, "Si": 14}, "structure": {"method": "A learned potential's quench, last relaxed in r²SCAN+rVV10 by our DFT code.", "cubic_cell_side_angstrom": 10.921, "positions_angstrom": {"Al": [[1.64, 8.42, 6.17], [2.27, 5.8, 7.48], [6.5, 1.3, 9.62], [5.1, 7.22, 8.07], [2.73, 7.67, 9.94], [4.01, 4.2, 6.67], [6.64, 9.5, 6.19], [9.38, 7.5, 2.11]], "Hf": [[8.06, 9.8, 9.51], [9.29, 8.14, 7.03], [0.44, 10.31, 0.33], [4.38, 10.1, 8.08], [7.14, 2.47, 3.4], [9.65, 2.19, 5.36], [1.99, 5.62, 4.1], [10.82, 7.32, 9.97], [2.38, 10.9, 3.86], [1.12, 0.12, 7.32], [9.21, 4.31, 0.52], [9.58, 1.68, 8.78]], "O": [[4.22, 10.42, 3.9], [9.05, 1.26, 3.59], [7.34, 1.97, 5.43], [7.42, 5.13, 6.27], [5.42, 4.37, 9.35], [3.09, 3.0, 9.87], [1.88, 4.13, 2.85], [5.9, 3.99, 3.37], [5.64, 0.23, 6.66], [8.04, 4.58, 8.72], [7.14, 1.92, 8.05], [1.65, 7.1, 2.87], [6.72, 9.81, 4.5], [7.98, 9.73, 7.44], [8.65, 6.37, 4.34], [1.91, 6.73, 5.99], [1.7, 0.85, 10.85], [9.65, 5.61, 2.2], [1.88, 0.63, 5.65], [9.63, 6.17, 7.2], [4.12, 5.9, 7.46], [6.52, 6.68, 8.89], [5.68, 9.32, 2.06], [10.15, 0.87, 6.8], [2.33, 4.14, 7.09], [4.02, 5.93, 2.8], [10.26, 10.66, 9.44], [10.21, 8.26, 0.71], [0.41, 2.54, 4.47], [0.1, 9.08, 6.77], [2.99, 0.63, 8.56], [9.81, 2.93, 10.19], [9.47, 3.42, 7.01], [8.83, 3.79, 4.11], [8.13, 0.82, 10.04], [5.92, 6.38, 4.52], [7.19, 8.77, 10.88], [5.95, 10.57, 9.28], [10.72, 2.74, 1.95], [2.07, 1.52, 2.72], [3.86, 4.78, 4.96], [2.97, 6.62, 0.35], [1.34, 9.78, 2.24], [4.14, 8.29, 9.16], [8.24, 2.6, 1.62], [5.08, 2.85, 6.64], [7.43, 5.07, 0.12], [1.64, 6.74, 8.82], [0.09, 5.3, 4.51], [10.27, 8.29, 3.39], [1.44, 8.79, 10.29], [7.53, 7.8, 6.02], [5.45, 2.15, 10.66], [5.49, 6.95, 0.89], [2.57, 9.45, 7.21], [7.69, 7.6, 2.19], [0.85, 1.82, 8.59], [9.29, 8.13, 9.0], [10.39, 5.58, 10.55], [5.32, 8.62, 6.99], [9.86, 0.29, 1.28], [1.62, 9.06, 4.54], [6.15, 0.91, 2.88], [4.4, 4.44, 0.78]], "Si": [[4.2, 6.01, 1.15], [2.18, 1.69, 9.56], [7.34, 6.4, 5.25], [8.7, 4.83, 7.28], [6.8, 5.24, 9.55], [6.51, 8.16, 1.28], [0.91, 8.49, 3.16], [4.57, 3.46, 10.42], [5.01, 5.2, 3.88], [5.75, 10.32, 3.34], [6.27, 1.78, 6.67], [1.09, 2.76, 3.0], [9.5, 1.61, 2.05], [9.59, 5.19, 3.8]]}}, "density": {"method": "The volume that VASP's r²SCAN+rVV10 gave after the learned potential's quench.", "known_error": "It was 4% from the measured density (root mean square) in 45 oxide glasses and dense films.", "g_per_cm3": 4.81}, "thermal_conductivity": {"method": "Calculated by the harmonic theory of Allen and Feldman, in r²SCAN+rVV10 without spin, by our plane-wave PAW DFT code. That relaxed the cell's atoms again at its volume, to 0.003 eV/Å, and found its force constants by perturbation theory, at 500 eV and Γ. They were interpolated to 4×4×4 wavevectors, with the long-ranged forces of the Born charges. A mode's diffusivity sums its couplings to the others by the heat flux, and we gave that sum's delta function a Gaussian's standard deviation of 1.4 meV, which is four spacings of the lower half of the modes. The modes have Bose–Einstein statistics, and the structure is frozen at every temperature. Anharmonicity, the long free paths of sound waves, any electrons' heat and a film's interfaces are left out.", "known_error": "It usually reads low, and it failed its check on films. For about 55 bulk oxide glasses at room temperature, it gave a median 0.8 of the measured value, and 0.65 to 1.1 for eight in ten. About a quarter of those were measured as diffusivities, which we multiplied by our own heat capacities. For 19 oxide and nitride films the median was 0.8 too, but that range was 0.5 to 1.6, and it predicted the changes between one laboratory's films no better than assuming none. In–Zn and In–Ga–Zn oxides read 0.45 to 0.75, and no oxide of Hf or Zr could be checked. Other temperatures are nearly unchecked, and the cold values can be much lower still, as Si₃N₄'s was at 100 K.", "at_300_k_w_per_m_k": 0.644, "along_x_y_and_z_at_300_k_w_per_m_k": [0.629, 0.658, 0.644], "by_temperature_w_per_m_k": {"100 K": 0.322, "150 K": 0.442, "200 K": 0.529, "250 K": 0.594, "300 K": 0.644, "400 K": 0.713, "500 K": 0.756, "600 K": 0.785}}, "dielectric_response": {"method": "Perturbation theory in r²SCAN+rVV10 by our DFT code, on a shifted 2×2×2 mesh, with the ions' part from the harmonic modes at Γ. One soft mode can dominate that part in a cell.", "known_error": "These weren't themselves checked against measurements. In 356 oxide cells both constants were a median 2% above those of a method in VASP, whose static constant erred by about 25% against measured oxides. That one was 1.6 to 1.8 times too high for five of nine films with much La or Zr, and only 0.4 to 0.6 of the four highest measured constants, those of Nb₂O₅, SrTa₂O₆, LaLuO₃ and a bismuth borate.", "electronic_dielectric_constant": 2.94, "static_dielectric_constant": 8.03, "mean_born_charges_e": {"Al": 2.69, "Hf": 4.51, "O": -1.93, "Si": 3.42}}, "run_times": ["r²SCAN+rVV10 relaxation, perturbation theory with a field and Allen–Feldman sums in our DFT code (98 atoms): 522 s on 16 vCPUs (AMD EPYC)."]}